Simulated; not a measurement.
{"formula": "Ba2RhF8", "space_group": "C2/m", "property": "phonon spectrum", "method": {"name": "harmonic phonons by finite displacements in r²SCAN", "program": "The DFT code for the forces and phonopy 4.13 for the interpolation, with our own scripts for the force constants and sums", "known_error": "Our tests against measurement had no spectrum whose electrons changed their state."}, "notes": ["Wavevectors q are in the reciprocal axes of the conventional cell.", "The remaining notes are on the crystal's structure and ground state.", "r²SCAN can choose the wrong magnetic order, or give one to a crystal that really has none."], "caution": "Some of these results are doubtful; see the notes after them.", "structure": {"cell": {"a": 10.653, "b": 7.985, "c": 4.927, "beta": 109.97}, "sites": [["Ba", "4i", 0.3349, 0, 0.639], ["Rh", "2a", 0, 0, 0], ["F", "4i", 0.1084, 0, 0.7682], ["F", "4i", 0.4103, 0, 0.1931], ["F", "8j", 0.1172, 0.1687, 0.2414]], "relaxed_in": "r²SCAN", "starting_structure": "a calculated one from the Alexandria database"}, "values": {"has_imaginary_modes": null, "highest_frequency_cm-1": null, "mean_frequency_cm-1": null, "zero_point_energy_meV_per_atom": null, "vibrational_entropy_J_per_K_mol_atoms": null, "isochoric_heat_capacity_J_per_K_mol_atoms": null}, "ground_state": {"method": "r²SCAN", "program": "dft", "energy_above_hull_meV_per_atom": 52, "magnetic_order": "antiferromagnetic"}, "notes_on_the_results": {"notes": ["The spectrum isn't settled, since shifts of the atoms by about 0.003 Å changed the energy or the moments by more than harmonic forces allow.", "So the following numbers, which the forces give all the same, don't count as values. They may be far off, and show neither that the crystal is stable nor that it would distort. They were found by frozen waves at 6 distinct wavevectors, interpolated by phonopy from a superlattice that is at least 9 Å across. The lowest mode is 1829i cm⁻¹ at the zone-boundary point q = (1, 0, 0).", "At Γ the optical modes are at 1648i, 65, 74, 80, 100, 106, 117, 119, 123, 137, 152, 175, 210, 213, 229, 240, 244, 245, 251, 255, 270, 277, 280, 304, 316, 517, 526, 533, 602 and 617 cm⁻¹. That is without the field of a longitudinal wave, with which the highest is 665 cm⁻¹. The whole spectrum's top is 671 cm⁻¹.", "On the zone's boundary, where a wave doubles the cell, the lowest mode at each point is 1829i cm⁻¹ at q = (1, 0, 0), 1625i cm⁻¹ at q = (1/2, 1/2, 0), 1259i cm⁻¹ at q = (0, 0, 1/2), 1211i cm⁻¹ at q = (1, 0, 1/2) and 1071i cm⁻¹ at q = (1/2, 1/2, 1/2).", "With every imaginary mode, which is 12.4% of all, taken as a real one of the same size, the sums over the zone give a mean frequency of 287 cm⁻¹, a zero-point energy of 53.3 meV per atom, and at 298 K an entropy of 27.2 and a heat capacity of 20.9 J/(K·mol of atoms). The lowest gap in the spectrum runs from 384 to 488 cm⁻¹.", "The remaining notes are on the crystal's structure and ground state.", "Without a U, the gap in r²SCAN of a compound with moments on an open d shell can be several times too narrow.", "The ground state leaves out spin–orbit coupling, which is strong on Rh, and can change or remove the moments, and with them the order and any gap."]}, "run_times": {"this_property": ["r²SCAN single point, 92 runs (spin-polarised): from 27 s (22 atoms, 144 k-points) to 10 min (44 atoms, 72 k-points) on 16 vCPUs (AMD EPYC), summing to 6.8 h.", "PBEsol+U single point, 4 runs (22 atoms, spin-polarised): from 10 s (16 k-points, light settings) to 20 s (30 k-points) on 4 vCPUs (AMD EPYC), summing to 61 s.", "PBEsol+U single point (22 atoms, 120 k-points, spin-polarised): 17 s on 16 vCPUs (AMD EPYC).", "PBEsol+U search for the lowest filling of the orbitals, 2 runs (22 atoms, 9 k-points, spin-polarised, light settings): 7 to 52 s each on 4 vCPUs (AMD EPYC).", "PBEsol+U relaxation (22 atoms, 30 k-points, spin-polarised, 6 steps): 14 s on 16 vCPUs (AMD EPYC).", "PBEsol+U single point with band energies, 2 runs (22 atoms, 120 k-points, spin-polarised): 20 s (bands at 27 k-points) and 31 s (bands at 73 k-points) on 16 vCPUs (AMD EPYC).", "PBEsol+U DFPT permittivity and Born charges with their ground state (22 atoms, 64 k-points, further k-points of its own for the field's response, spin-polarised): 2.7 min on 16 vCPUs (AMD EPYC).", "phonopy, phonon spectrum and thermal properties from given force constants (11 atoms): 3 s on 4 vCPUs (AMD EPYC).", "Together these used 110 vCPU-hours."]}}